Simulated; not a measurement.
{"formula": "MgAg3ZnAl", "space_group": "Cmcm", "property": "electric field gradients and quadrupole couplings", "method": {"name": "r²SCAN", "program": "dft", "known_error": "In our tests on 74 crystals, 83 quadrupole couplings of various elements lay typically 10% from the measured ones, and within 25% four times in five, though small ones can be far off."}, "notes": ["The gradients are for atoms at rest. Vzz is the tensor's principal value of largest size. A coupling is the size of eQVzz/h, for the isotope's tabulated quadrupole moment Q (Stone, IAEA, INDC(NDS)-0833, 2021). A site's number counts its element's sites in the structure's order."], "caution": "Some of these results are doubtful; see the notes after them.", "structure": {"cell": {"a": 4.032, "b": 11.956, "c": 8.24}, "sites": [["Mg", "4c", 0, 0.1765, 0.25], ["Ag", "4c", 0, 0.8478, 0.25], ["Ag", "8f", 0, 0.3417, 0.505], ["Zn", "4c", 0, 0.5023, 0.25], ["Al", "4a", 0, 0, 0]], "relaxed_in": "r²SCAN", "starting_structure": "a calculated one from the Alexandria database"}, "values": {"sites": {"Mg": {"Vzz_1e21_V_per_m2": 0.22, "asymmetry": 0.18, "isotope": "25Mg", "quadrupole_coupling_size_MHz": 1.06, "highest_NQR_line_MHz": 0.316}, "Ag1": {"Vzz_1e21_V_per_m2": 2.24, "asymmetry": 0.02}, "Ag2": {"Vzz_1e21_V_per_m2": -0.98, "asymmetry": 0.88}, "Zn": {"Vzz_1e21_V_per_m2": -0.76, "asymmetry": 0.47, "isotope": "67Zn", "quadrupole_coupling_size_MHz": 2.25, "highest_NQR_line_MHz": 0.65}, "Al": {"Vzz_1e21_V_per_m2": -0.5, "asymmetry": 0.64, "Vzz_axis": "at 37° to its shortest bond (to Ag)", "isotope": "27Al", "quadrupole_coupling_size_MHz": 1.77, "highest_NQR_line_MHz": 0.497}}}, "ground_state": {"method": "r²SCAN", "program": "dft", "energy_above_hull_meV_per_atom": 33, "magnetic_order": "none"}, "notes_on_the_results": {"notes": ["At Al, a coarser mesh of k-points changes the gradient by 12%.", "By Löwdin's projections, Al's p orbital along the axis of Vzz holds 1.05 electrons, and the two across it 1.05 each on average. These counts move charge from anions to cations, so they compare only between sites with like neighbours, and to about 0.03 electron. In our tests an imbalance of under 0.2 electron followed the gradient poorly.", "At Mg, Ag1, Ag2 and Zn, a coarser mesh of k-points may change the gradient by up to a quarter, or by 0.04 × 10²¹ V/m² where it is small.", "Where the asymmetry is near 1, Vzz's sign and axis say little.", "The remaining notes are on the crystal's structure and ground state.", "The crystal's relaxation moved far from the starting structure."]}, "run_times": {"this_property": ["r²SCAN single point with electric field gradients (12 atoms, 960 k-points): 14 s on 16 vCPUs (AMD EPYC).", "r²SCAN single point with electric field gradients (12 atoms, 432 k-points): 22 s on 4 vCPUs (AMD EPYC).", "r²SCAN single point (12 atoms, 432 k-points): 40 s on 4 vCPUs (AMD EPYC).", "Together these used 7.9 vCPU-minutes."]}}